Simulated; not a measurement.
{"what": "The passage of one Rh atom through monolayer GaS with no defect.", "series": ["Metals through monolayer GaS with no defect (the metal changes)", "Rh through openings in monolayer GaS (the opening changes)", "Rh through sheets with no defect (the sheet changes)"], "method": "Plane-wave PAW DFT in our DFT code, with a smooth cutoff about 450 eV, Gaussian smearing of 0.01 eV, a dipole correction and a search for lower electronic states at each minimum and top. Structures, and every value that names no other method, are from r²SCAN+rVV10 on Γ alone, at its own lattice constant. The values of HSE06+rVV10, rev-vdW-DF2, RPBE are single points at those structures, and not their own minima or saddles. HSE06's rVV10 has our DFT code's own fitted damping. RPBE has no dispersion. Each value under energies includes the change that r²SCAN+rVV10 gave on a Γ-centred 3×3 k-mesh. The periodic cell is neutral, with one guest, and the sheet free-standing, with no substrate, metal film or field. Energies are static, with no zero-point or thermal terms, and with collinear spin and no spin–orbit coupling.", "search": "The learned potential PET-MAD-S 1.6 proposed the structures: it dropped the atom on up to ten spots of each face (or of one, where they're alike) and put it at 16 random places in the sheet, all within 2.7 Å of the cell's middle, and relaxed 3 ways through, of which 1 had its minima relaxed in DFT. The minima and tops given here were then relaxed in r²SCAN+rVV10, with every atom free and the cell fixed, the tops by a climbing elastic band. The atom was also dropped on any of the usual sites that those lacked, and straight over the potential's best landing, in r²SCAN+rVV10 itself. The path is the lowest over all those hops, which may be joined through copies by symmetry. Hops that looked far lower than the highest weren't climbed. No path was tried on which the atom stays behind in place of one of the sheet's, so a lower route may exist.", "lab_check": "The barriers are unchecked, as we found no measured one for a metal's passage through a known opening. Against related measurements, mostly on supported sheets or bulk crystals, r²SCAN+rVV10 missed two of our marks. Taking a top under the free atom's energy plus 0.3 eV as passable, it gave 4 of 5 reported outcomes (3 of them inferred with DFT's help), but not the only one that was blocked, Au at bilayer silica. For K on graphene it gave a binding 46% (0.46 eV) stronger, and a height just over 7% lower, than those on graphite, against marks of 25% and 7%. It met our marks on 6 bond lengths in graphene's holes (1.2% off on average; 4 are EXAFS fits of N-doped carbon powders) and on adatoms' sites and magnetism (5 of 6 right, but not Co's site).", "known_errors": "The search can miss a lower path or minimum. A second one, with other random starts and twice the effort, moved 5 of 58 random cases' barriers by over 0.1 eV: one down by 0.4 eV (53%), and four up by 8 to 14%. Another learned potential led DFT to a barrier over 0.1 eV lower in 2 of 27 (by 4 to 5%), and to such a deeper minimum in 1 of 28 (by 7% of its binding). Cells about twice as large moved 10 barriers by 0.05 eV on average (1.5% of their mean, but 45% of the smallest), and their binding energies by up to 7%, though the cases that depend most on the k-mesh weren't among them. In 4 cases VASP, on the same structures, differed by up to 0.02 eV in the barrier (at most 8%) and up to 0.13 eV in the binding energy (29% of that one).", "definitions": "A minimum counts if the guest has pulled none of the sheet's atoms from its place, or else only where no other was found. A landing is the lowest such one that an atom dropped from that side relaxed into, which can lie within the sheet, or at which the proposed paths stopped at over 2.8 Å from the middle on that side, if the way from there has the same top. A barrier is the path's top over that landing, so it leaves out the energy to get away again afterwards. The binding energy is the free atom's and the empty sheet's, less that of the deepest minimum that counts, which needn't lie on the path. A height is over the sheet's middle plane, as that lies about the atom. The solid metal is fcc Rh. An atom is out of its place if it has lost over half of its bonds or, except at a landing, if the guest has taken its site. Such exchanges weren't searched for, and can lie much deeper.", "doubts": ["Some of these results are doubtful; see the notes after them."], "empty_sheet": {"cell": "Ga32S32", "unstrained_lattice_constant_A": 3.577, "faces_are_alike": true, "widest_straight_channel_radius_to_the_nuclei_A": 2.06, "cell_moment_muB": {"r²SCAN+rVV10": 0.0, "HSE06+rVV10": 0.0, "rev-vdW-DF2": 0.0, "RPBE": 0.0}, "highest_filled_and_lowest_empty_level_from_the_upper_vacuum_eV": {"r²SCAN+rVV10": [-6.58, -3.68], "HSE06+rVV10": [-6.94, -3.62]}}, "free_atom_moment_muB": {"r²SCAN+rVV10": 3.0, "HSE06+rVV10": 3.0, "rev-vdW-DF2": 3.0, "RPBE": 3.0}, "outcome": "A trap lies on the path, out of which the atom has to climb about 2.5 eV in r²SCAN+rVV10, more than the barrier from above.", "energies": {"barrier_from_above_eV": {"r²SCAN+rVV10": 0.2, "HSE06+rVV10": 0.34, "rev-vdW-DF2": 0.14, "RPBE": 0.28}, "binding_energy_eV": {"r²SCAN+rVV10": 4.75, "HSE06+rVV10": 4.53, "rev-vdW-DF2": 4.94, "RPBE": 3.88}, "top_over_the_free_atom_eV": {"r²SCAN+rVV10": -2.17, "HSE06+rVV10": -1.82, "rev-vdW-DF2": -2.59, "RPBE": -1.49}, "top_over_the_deepest_minimum_eV": {"r²SCAN+rVV10": 2.58, "HSE06+rVV10": 2.72, "rev-vdW-DF2": 2.36, "RPBE": 2.39}, "deepest_minimum_over_the_solid_metal_eV": {"r²SCAN+rVV10": 1.04}, "top_over_the_solid_metal_eV": {"r²SCAN+rVV10": 3.61}}, "agreement": {"barrier_from_above": "The 4 functionals span 0.20 eV (100% of r²SCAN+rVV10's value), and agree on the sign.", "binding_energy": "The 4 functionals span 1.06 eV (22% of r²SCAN+rVV10's value), and agree on the sign.", "top_over_the_free_atom": "The 4 functionals span 1.10 eV (51% of r²SCAN+rVV10's value), and agree on the sign."}, "landing_from_above": {"height_A": 3.14, "nearest_neighbours_A": {"S": [2.24, 2.24], "Ga": [2.3]}, "guest_hirshfeld_moment_muB": 0.72, "guest_bader_charge_e": 0.06, "sheet_bonds_opened": ["Ga–S from 2.33 to 2.84 Å", "Ga–S from 2.33 to 2.84 Å"], "largest_move_of_a_sheet_atom_A": 0.43, "cell_moment_muB": {"r²SCAN+rVV10": 1.0, "HSE06+rVV10": 1.0, "rev-vdW-DF2": 1.0, "RPBE": 1.0}, "highest_filled_and_lowest_empty_level_from_the_upper_vacuum_eV": {"r²SCAN+rVV10": [-5.35, -4.61], "HSE06+rVV10": [-5.98, -4.11]}}, "deepest_minimum": {"height_A": 0.0, "nearest_neighbours_A": {"Ga": [2.48, 2.48, 2.48, 2.48, 2.48, 2.48], "S": [2.49, 2.49]}, "guest_hirshfeld_moment_muB": 0.38, "guest_bader_charge_e": -0.56, "largest_move_of_a_sheet_atom_A": 0.2, "cell_moment_muB": {"r²SCAN+rVV10": 1.0, "HSE06+rVV10": 1.0, "rev-vdW-DF2": 1.0, "RPBE": 1.0}, "highest_filled_and_lowest_empty_level_from_the_upper_vacuum_eV": {"r²SCAN+rVV10": [-5.3, -4.69], "HSE06+rVV10": [-5.57, -4.46]}}, "top_of_the_path": {"height_A": 1.51, "nearest_neighbours_A": {"Ga": [2.26, 2.49, 2.49], "S": [2.32, 2.32]}, "guest_hirshfeld_moment_muB": 0.5, "guest_bader_charge_e": -0.13, "sheet_bonds_opened": ["Ga–S from 2.33 to 3.14 Å", "Ga–S from 2.33 to 3.14 Å"], "largest_move_of_a_sheet_atom_A": 0.61, "cell_moment_muB": {"r²SCAN+rVV10": 1.0, "HSE06+rVV10": 1.0, "rev-vdW-DF2": 1.0, "RPBE": 1.0}, "highest_filled_and_lowest_empty_level_from_the_upper_vacuum_eV": {"r²SCAN+rVV10": [-5.83, -5.12], "HSE06+rVV10": [-6.23, -4.8]}, "energy_of_bending_the_sheet_alone_eV": 2.42}, "path": {"about": "From above to below, in r²SCAN+rVV10, without the finer mesh. Energies count from the landing from above, and the images' include the smearing's entropy.", "steps": [{"minimum_eV": 0.0, "height_A": 3.14, "nearest_neighbours_A": {"S": [2.24, 2.24], "Ga": [2.3]}}, {"hop": "climbed", "top_eV": 0.05, "images_height_A": [3.14, 3.04, 2.86, 2.58, 2.57], "images_eV": [0.0, 0.02, 0.05, -0.41, -0.59], "images_cell_moment_muB": [1.0, 1.0, 1.0, 1.0, 1.0]}, {"minimum_eV": -0.59, "height_A": 2.57, "nearest_neighbours_A": {"S": [2.15, 2.52, 2.52], "Ga": [2.37, 2.37]}}, {"hop": "a copy of another by symmetry", "top_eV": 0.14, "images_height_A": [2.57, 2.28, 1.51, 0.86, 0.32, 0.09, 0.01, 0.01, -0.0], "images_eV": [-0.59, -0.33, 0.14, -0.12, -0.95, -1.17, -1.05, -1.83, -2.35], "images_cell_moment_muB": [1.0, 1.0, 1.0, 1.0, 1.0, 1.0, 1.0, 1.0, 1.0], "its_dips_relaxed": [{"minimum_eV": -1.19, "height_A": -0.0, "nearest_neighbours_A": {"Ga": [2.44, 2.44, 2.44, 2.44, 2.45, 2.45]}}]}, {"minimum_eV": -2.35, "height_A": 0.0, "nearest_neighbours_A": {"Ga": [2.48, 2.48, 2.48, 2.48, 2.48, 2.48], "S": [2.49, 2.49]}}, {"hop": "climbed", "top_eV": 0.14, "images_height_A": [0.0, -0.01, -0.01, -0.09, -0.32, -0.86, -1.51, -2.28, -2.57], "images_eV": [-2.35, -1.83, -1.05, -1.17, -0.95, -0.12, 0.14, -0.33, -0.59], "images_cell_moment_muB": [1.0, 1.0, 1.0, 1.0, 1.0, 1.0, 1.0, 1.0, 1.0], "its_dips_relaxed": [{"minimum_eV": -1.19, "height_A": 0.0, "nearest_neighbours_A": {"Ga": [2.44, 2.44, 2.44, 2.44, 2.45, 2.45]}}]}, {"minimum_eV": -0.59, "height_A": -2.57, "nearest_neighbours_A": {"S": [2.15, 2.52, 2.52], "Ga": [2.37, 2.37]}}, {"hop": "a copy of another by symmetry", "top_eV": 0.05, "images_height_A": [-2.57, -2.58, -2.86, -3.04, -3.14], "images_eV": [-0.59, -0.41, 0.05, 0.02, 0.0], "images_cell_moment_muB": [1.0, 1.0, 1.0, 1.0, 1.0]}, {"minimum_eV": 0.0, "height_A": -3.14, "nearest_neighbours_A": {"S": [2.24, 2.24], "Ga": [2.3]}}]}, "structures": {"about": "Cartesian positions in Å, from r²SCAN+rVV10, of the guest and of 24 of the sheet's atoms about its way.", "cell": [[14.308, 0.0, 0.0], [-7.154, 12.391, 0.0], [0.0, 0.0, 19.0]], "empty": ["Ga 0.00 2.07 1.22", "Ga 0.00 2.07 -1.22", "S 1.79 1.03 2.29", "S 1.79 1.03 -2.29", "S 0.00 4.13 2.29", "S 0.00 4.13 -2.29", "Ga 1.79 -1.03 1.22", "Ga 1.79 -1.03 -1.22", "S 3.58 -2.07 2.29", "S 3.58 -2.07 -2.29", "Ga 3.58 2.07 1.22", "Ga 3.58 2.07 -1.22", "S -3.58 -2.07 2.29", "S -3.58 -2.07 -2.29", "Ga -3.58 2.07 1.22", "Ga -3.58 2.07 -1.22", "S -1.79 1.03 2.29", "S -1.79 1.03 -2.29", "Ga 0.00 -4.13 1.22", "Ga 0.00 -4.13 -1.22", "Ga -1.79 -1.03 1.22", "Ga -1.79 -1.03 -1.22", "S 0.00 -2.07 2.29", "S 0.00 -2.06 -2.29"], "landing_from_above": ["Rh 0.00 1.06 3.20", "Ga 0.00 2.23 1.21", "Ga 0.00 2.09 -1.23", "S 2.12 0.86 2.51", "S 1.78 1.03 -2.25", "S 0.00 4.28 2.26", "S 0.00 4.14 -2.31", "Ga 1.83 -1.07 1.29", "Ga 1.79 -1.03 -1.15", "S 3.62 -2.15 2.29", "S 3.56 -2.05 -2.28", "Ga 3.59 2.09 1.23", "Ga 3.58 2.08 -1.21", "S -3.62 -2.15 2.29", "S -3.56 -2.05 -2.28", "Ga -3.59 2.10 1.23", "Ga -3.58 2.08 -1.21", "S -2.12 0.86 2.51", "S -1.78 1.03 -2.25", "Ga 0.00 -4.15 1.22", "Ga 0.00 -4.15 -1.21", "Ga -1.83 -1.07 1.29", "Ga -1.79 -1.03 -1.15", "S 0.00 -2.10 2.31", "S 0.00 -2.05 -2.23"], "deepest_minimum": ["Rh -1.79 1.03 0.00", "Ga 0.03 2.08 1.30", "Ga 0.03 2.08 -1.30", "S 1.81 1.03 2.32", "S 1.81 1.03 -2.32", "S 0.01 4.16 2.32", "S 0.01 4.16 -2.32", "Ga 1.77 -1.02 1.22", "Ga 1.77 -1.02 -1.22", "S 3.57 -2.06 2.28", "S 3.57 -2.06 -2.28", "Ga 3.58 2.07 1.22", "Ga 3.58 2.07 -1.22", "S -3.60 -2.08 2.32", "S -3.60 -2.08 -2.32", "Ga -3.61 2.09 1.30", "Ga -3.61 2.08 -1.30", "S -1.79 1.03 2.49", "S -1.79 1.03 -2.49", "Ga 0.00 -4.13 1.22", "Ga 0.00 -4.13 -1.22", "Ga -1.79 -1.07 1.30", "Ga -1.79 -1.07 -1.30", "S 0.02 -2.08 2.33", "S 0.02 -2.08 -2.32"], "top_of_the_path": ["Rh 0.00 0.41 1.55", "Ga 0.00 2.55 0.85", "Ga 0.00 2.23 -1.54", "S 2.02 0.89 2.58", "S 1.80 1.01 -2.31", "S 0.00 4.24 2.31", "S 0.00 4.29 -2.60", "Ga 1.93 -1.15 1.36", "Ga 1.78 -1.01 -1.10", "S 3.68 -2.18 2.36", "S 3.55 -2.03 -2.26", "Ga 3.53 2.01 1.27", "Ga 3.55 2.06 -1.18", "S -3.68 -2.18 2.36", "S -3.55 -2.03 -2.26", "Ga -3.53 2.01 1.27", "Ga -3.55 2.06 -1.18", "S -2.02 0.89 2.58", "S -1.80 1.01 -2.31", "Ga 0.00 -4.17 1.25", "Ga 0.00 -4.15 -1.18", "Ga -1.93 -1.16 1.36", "Ga -1.78 -1.01 -1.10", "S 0.00 -2.18 2.42", "S 0.00 -2.04 -2.17"]}, "notes_on_the_results": {"doubts": ["The finer k-mesh moved r²SCAN+rVV10's barrier from 0.14 to 0.20 eV, so it probably depends on the cell's size too."]}, "run_times": ["relaxation with r²SCAN+rVV10 in our DFT code (4 atoms): 8 s on 8 vCPUs (AMD EPYC).", "starting structures, relaxed by the learned potential PET-MAD-S 1.6 (64 atoms): 28 s on 4 vCPUs (AMD EPYC).", "r²SCAN+rVV10 relaxations in our DFT code, with searches for lower electronic states, 13 runs (64 to 65 atoms): 24 to 485 s each on 16 vCPUs (AMD EPYC, Intel Xeon).", "a search for resting places and paths, by the learned potential PET-MAD-S 1.6 (65 atoms): 446 s on 8 vCPUs (AMD EPYC).", "r²SCAN+rVV10 climbing elastic band in our DFT code, with a search for lower electronic states at its top, 4 runs (65 atoms): 506 to 964 s each on 16 vCPUs (AMD EPYC).", "single points in our DFT code, with searches for lower electronic states, by r²SCAN+rVV10, rev-vdW-DF2, RPBE, 5 runs (1 to 65 atoms): 60 to 323 s each on 16 vCPUs (AMD EPYC).", "HSE06+rVV10 single point in our DFT code, started from r²SCAN+rVV10's, with searches for lower electronic states (65 atoms): 1,475 s on 16 vCPUs (Intel Xeon).", "HSE06+rVV10 single point in our DFT code, started from r²SCAN+rVV10's, with searches for lower electronic states, 4 runs (1 to 65 atoms): 14 to 31 s each on one H200.", "single points in our DFT code, with searches for lower electronic states, by r²SCAN+rVV10 (64 atoms): 25 s on 16 vCPUs (AMD EPYC).", "r²SCAN+rVV10 relaxation of the solid metal in our DFT code (1 atoms): 10 s on 8 vCPUs (AMD EPYC)."]}